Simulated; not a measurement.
{"material": "amorphous SiO₂/largely crystalline HfO₂ with an oxide layer of 50% La and 50% Nb", "family": "dipole layers between amorphous silica and largely crystalline hafnia", "design": {"dopant": "La", "codopant": "Nb", "share": 50}, "added_cations_1e14_per_cm2": {"La": 3.63, "Nb": 3.63}, "method": "Learned potentials made this structure. NEP89 quenched the two films, and PET-MAD relaxed them, and then, with every mass set to 25 u, melted the middle of the stack at 5000 K, held it at 3200 K for 4.5 ps, cooled it to 1400 K in 9 ps and then to 100 K, and relaxed it. r²SCAN at 500 eV (PAW, Γ point, dipole correction) then relaxed it for up to 12 steps, towards 0.12 eV/Å. Atoms tagged 0 stayed where the potentials put them, and those tagged 2 moved as one body. The undoped stacks' and crystalline oxides' values were calculated beforehand in the DFT code, with the same PAW files. A threshold shift is the vacuum step of a blank, which is the same stack with a layer of HfO₂, less this stack's.", "check_against_measurements": "This method missed its check: for six elements, differences between mean shifts were 0.32 V off, where 0.25 was allowed and predicting no change gives 0.44. That supports a large change's direction, and not its size. The other quantities are unchecked. No measured shift was compared for Nb.", "limits": "There is no silicon channel, gate metal or fixed charge, and the layer was put at the interface by hand. The potentials have no explicit long-range electrostatics. PET-MAD's energies favour large dipoles more than r²SCAN's do, so it probably exaggerates differences between layers. The slab's free faces can set its gap. The melt's height is fixed by an assumed volume for each oxide, which the added thickness mostly repeats.", "note": "This is one small glass. Its step scatters from glass to glass by 0.6 to 1.2 V, depending on the layer, so only the mean of many is a prediction. A state's shares are as the DFT code divides it among the atoms, and another division would give other shares.", "zero_of_the_shifts": "The blank only adds HfO₂ to HfO₂, which should shift nothing, yet its vacuum step lies 0.26 ± 0.05 V from that of the stack with no layer, for an unknown cause. So the zero of these shifts is unsure by about that much, and those from the blank were mostly more negative than the measured ones.", "threshold_shift_of_all_cells_V": {"mean": -0.347, "standard_error": 0.067, "cells": 127, "mean_from_the_stack_with_no_layer": -0.077}, "r2SCAN": {"vacuum_step_hafnia_less_silica_eV": -0.517, "slab_gap_eV": 3.362, "highest_filled_state_shares": {"O": 0.95, "Si": 0.0, "Hf": 0.05, "Nb": 0.0, "La": 0.0}, "lowest_empty_state_shares": {"O": 0.3, "Si": 0.01, "Hf": 0.02, "Nb": 0.65, "La": 0.02}, "threshold_shift_V": -0.574, "largest_force_left_eV_per_angstrom": 1.065, "dopants": {"La": {"effective_coordination_number": 4.56, "oxygen_bond_angstrom": 2.364, "share_of_its_oxygens_on_Si": 0.3, "share_of_its_oxygens_on_Hf": 0.45}, "Nb": {"effective_coordination_number": 4.32, "oxygen_bond_angstrom": 1.917, "share_of_its_oxygens_on_Si": 0.17, "share_of_its_oxygens_on_Hf": 0.5}}, "Si_O_Si_bridges": 45, "oxygens_on_one_Si": 6, "O_O_bonds": 0}, "structure_from_the_learned_potentials": {"cell_angstrom": [10.5, 10.5, 30.0], "elements": "O O O Si O O Si Si O O O O O O Si O O Si Si O O O Si O O Si Si Si Si O O O Si Si O O O O O O O O O Si O Si O O O O O O Si Si Si O Si O Si O Si O O Si O Si Si O O O O O O O Hf Hf O O O Hf O O O Hf O Hf Hf O O O O Hf O Hf O O Hf O Hf O Hf O O Hf O Hf O O O O O O Hf O O O O Hf Hf Hf O O O O O Hf O Hf O O O Hf Hf Hf O O Hf O Hf O O O O O Nb O La O O O Nb O O Nb O O La Nb O O O O O O O La O La", "tags": "010101000100110001111001111100000010100001110011001100111000000011110011212111122111122221111111211112222122122221112211222111121211211221221121111111111111111111111111", "positions_angstrom": [[1.491, 1.993, 8.898], [2.171, 4.209, 10.282], [9.067, 2.102, 5.393], [5.344, 7.871, 11.689], [9.126, 8.83, 7.55], [2.594, 5.733, 12.36], [10.117, 4.784, 8.274], [3.852, 3.66, 6.562], [1.049, 8.034, 7.617], [5.042, 8.585, 10.24], [8.272, 7.332, 5.55], [5.706, 0.946, 8.12], [7.302, 1.933, 10.119], [0.429, 10.136, 9.073], [5.2, 6.271, 7.176], [8.322, 10.027, 5.355], [3.523, 3.583, 8.122], [0.697, 0.947, 9.941], [1.911, 4.333, 11.884], [0.34, 4.309, 12.224], [9.553, 9.361, 11.952], [2.605, 4.09, 5.649], [10.39, 8.672, 8.553], [1.667, 0.842, 11.284], [9.474, 6.55, 11.911], [8.24, 0.757, 10.944], [6.988, 9.91, 13.374], [9.577, 4.997, 11.422], [1.323, 4.971, 6.024], [8.034, 4.657, 5.746], [4.728, 7.453, 6.17], [4.507, 6.543, 8.624], [7.152, 0.854, 8.871], [3.943, 8.838, 6.466], [2.702, 7.45, 10.232], [4.949, 4.838, 6.472], [10.006, 4.835, 9.852], [9.481, 3.463, 7.57], [6.614, 1.457, 5.674], [8.233, 0.871, 7.652], [0.058, 4.29, 5.284], [7.712, 10.139, 9.855], [7.016, 3.309, 16.68], [3.933, 7.902, 9.275], [1.112, 4.947, 7.652], [1.286, 8.006, 6.004], [9.779, 1.321, 10.745], [3.728, 2.174, 10.379], [4.82, 10.1, 6.039], [6.773, 6.34, 7.437], [8.22, 4.229, 11.671], [10.186, 7.805, 9.872], [9.26, 3.594, 5.953], [5.319, 1.043, 6.529], [2.716, 2.995, 9.359], [3.889, 8.021, 12.525], [3.059, 1.608, 11.793], [9.29, 6.03, 7.635], [9.034, 8.709, 5.926], [0.013, 8.662, 5.276], [8.076, 6.075, 6.553], [2.578, 8.879, 5.616], [1.52, 6.485, 5.527], [8.101, 0.973, 6.029], [6.509, 8.705, 12.424], [2.583, 7.297, 11.851], [10.164, 7.964, 11.494], [1.167, 7.974, 12.21], [3.565, 8.89, 8.045], [4.25, 2.17, 6.133], [4.048, 0.745, 12.661], [7.692, 0.649, 12.476], [6.918, 5.43, 24.017], [5.796, 10.359, 14.318], [4.206, 5.667, 24.117], [4.687, 8.951, 20.395], [2.624, 3.025, 12.563], [8.043, 5.244, 18.552], [8.609, 7.668, 17.046], [4.322, 1.765, 24.157], [8.23, 0.316, 24.159], [8.265, 7.389, 19.779], [2.877, 5.905, 18.642], [9.572, 8.856, 20.412], [6.12, 6.597, 16.468], [6.987, 7.358, 23.331], [1.424, 3.623, 22.548], [5.284, 7.38, 24.55], [0.003, 3.548, 24.136], [5.907, 0.103, 20.629], [10.072, 3.595, 20.002], [9.91, 5.9, 16.991], [0.374, 8.674, 18.7], [6.774, 0.373, 18.817], [8.404, 1.37, 21.757], [10.442, 9.752, 15.93], [9.58, 9.138, 23.952], [1.131, 6.382, 16.268], [4.141, 5.357, 20.305], [7.662, 4.184, 20.953], [9.818, 1.554, 20.112], [8.046, 8.116, 24.724], [8.333, 6.24, 22.186], [9.196, 5.167, 23.711], [5.713, 2.014, 22.724], [1.368, 3.826, 18.963], [2.736, 2.174, 23.075], [4.916, 5.454, 22.302], [0.449, 10.34, 20.817], [2.352, 5.08, 23.554], [3.0, 0.056, 24.316], [8.505, 9.071, 22.242], [6.408, 3.936, 22.569], [3.883, 1.066, 16.036], [3.406, 9.665, 21.932], [2.355, 4.178, 20.714], [10.279, 6.827, 24.197], [4.195, 8.994, 23.786], [6.697, 6.955, 18.503], [4.471, 2.76, 16.895], [4.653, 3.715, 24.631], [5.514, 0.075, 24.277], [8.041, 3.354, 23.615], [8.043, 2.172, 18.874], [0.223, 7.237, 20.967], [9.207, 5.537, 20.405], [3.077, 8.903, 19.127], [9.407, 1.859, 23.494], [8.563, 10.324, 19.546], [0.228, 0.41, 24.104], [5.258, 3.684, 20.655], [6.691, 3.685, 19.213], [6.85, 0.174, 22.651], [1.702, 7.328, 19.492], [0.272, 5.781, 18.897], [2.899, 7.408, 24.012], [1.709, 0.278, 22.583], [2.785, 3.3, 17.606], [1.315, 6.885, 22.805], [5.82, 8.829, 22.384], [0.388, 1.95, 22.02], [0.031, 5.106, 22.137], [0.857, 8.854, 22.92], [10.055, 1.185, 17.811], [6.73, 4.965, 15.632], [3.591, 8.736, 15.44], [6.076, 4.174, 11.724], [2.009, 0.206, 14.198], [5.495, 1.991, 18.444], [8.566, 5.343, 15.578], [8.714, 9.333, 16.21], [5.387, 7.073, 20.154], [10.228, 3.82, 17.172], [9.0, 2.393, 16.883], [4.651, 4.417, 15.824], [6.004, 8.976, 18.564], [3.432, 6.367, 16.353], [3.805, 10.332, 14.586], [5.424, 5.161, 18.563], [2.802, 6.908, 21.163], [9.29, 1.837, 15.185], [6.401, 4.707, 13.875], [1.34, 1.843, 19.354], [7.668, 0.197, 16.911], [5.648, 6.32, 11.489], [1.603, 0.006, 17.936], [8.22, 9.4, 14.358], [10.402, 0.34, 13.602]]}, "structure_after_r2SCAN": {"cell_angstrom": [10.5, 10.5, 30.0], "elements": "O O O Si O O Si Si O O O O O O Si O O Si Si O O O Si O O Si Si Si Si O O O Si Si O O O O O O O O O Si O Si O O O O O O Si Si Si O Si O Si O Si O O Si O Si Si O O O O O O O Hf Hf O O O Hf O O O Hf O Hf Hf O O O O Hf O Hf O O Hf O Hf O Hf O O Hf O Hf O O O O O O Hf O O O O Hf Hf Hf O O O O O Hf O Hf O O O Hf Hf Hf O O Hf O Hf O O O O O Nb O La O O O Nb O O Nb O O La Nb O O O O O O O La O La", "tags": "010101000100110001111001111100000010100001110011001100111000000011110011212111122111122221111111211112222122122221112211222111121211211221221121111111111111111111111111", "positions_angstrom": [[1.491, 1.993, 8.898], [2.236, 4.171, 10.278], [9.067, 2.102, 5.393], [5.478, 7.988, 11.64], [9.126, 8.83, 7.55], [2.794, 5.612, 12.327], [10.117, 4.784, 8.274], [3.852, 3.66, 6.562], [1.049, 8.034, 7.617], [5.049, 8.711, 10.212], [8.272, 7.332, 5.55], [5.706, 0.946, 8.12], [7.31, 2.033, 10.036], [0.4, 10.156, 9.017], [5.2, 6.271, 7.176], [8.322, 10.027, 5.355], [3.523, 3.583, 8.122], [0.697, 0.936, 9.913], [2.038, 4.238, 11.889], [0.472, 4.259, 12.237], [9.654, 9.231, 12.051], [2.605, 4.09, 5.649], [10.39, 8.672, 8.553], [1.692, 0.769, 11.21], [9.533, 6.451, 11.888], [8.205, 0.918, 10.934], [7.001, 10.076, 13.467], [9.677, 4.898, 11.456], [1.323, 4.971, 6.024], [8.034, 4.657, 5.746], [4.728, 7.453, 6.17], [4.507, 6.543, 8.624], [7.152, 0.854, 8.871], [3.943, 8.838, 6.466], [2.763, 7.409, 10.214], [4.949, 4.838, 6.472], [10.038, 4.778, 9.854], [9.481, 3.463, 7.57], [6.614, 1.457, 5.674], [8.233, 0.871, 7.652], [0.058, 4.29, 5.284], [7.712, 10.211, 9.909], [6.865, 3.588, 16.368], [3.976, 7.927, 9.282], [1.112, 4.947, 7.652], [1.286, 8.006, 6.004], [9.792, 1.325, 10.73], [3.752, 2.086, 10.309], [4.82, 10.1, 6.039], [6.773, 6.34, 7.437], [8.366, 4.059, 11.739], [10.231, 7.809, 9.882], [9.26, 3.594, 5.953], [5.319, 1.043, 6.529], [2.74, 2.952, 9.352], [4.022, 7.881, 12.477], [3.106, 1.488, 11.726], [9.29, 6.03, 7.635], [9.034, 8.709, 5.926], [0.013, 8.662, 5.276], [8.076, 6.075, 6.553], [2.578, 8.879, 5.616], [1.52, 6.485, 5.527], [8.101, 0.973, 6.029], [6.524, 8.869, 12.5], [2.705, 7.184, 11.826], [10.255, 7.866, 11.529], [1.266, 7.775, 12.212], [3.565, 8.89, 8.045], [4.25, 2.17, 6.133], [4.145, 0.566, 12.468], [7.737, 0.739, 12.463], [6.711, 5.79, 23.663], [5.797, 10.62, 14.35], [3.999, 6.027, 23.763], [4.485, 9.295, 20.059], [2.718, 2.897, 12.526], [7.844, 5.6, 18.17], [8.396, 8.035, 16.762], [4.116, 2.124, 23.803], [8.023, 0.676, 23.805], [8.043, 7.731, 19.436], [2.645, 6.262, 18.298], [9.352, 9.201, 20.074], [5.916, 6.851, 16.109], [6.78, 7.718, 22.977], [1.217, 3.983, 22.194], [5.077, 7.74, 24.196], [-0.203, 3.907, 23.782], [5.674, 0.461, 20.283], [9.867, 3.945, 19.686], [9.628, 6.155, 16.66], [0.12, 9.019, 18.315], [6.539, 0.732, 18.469], [8.2, 1.714, 21.402], [10.6, 9.993, 15.654], [9.373, 9.498, 23.598], [0.861, 6.558, 15.943], [3.932, 5.702, 19.96], [7.458, 4.552, 20.593], [9.603, 1.9, 19.77], [7.839, 8.476, 24.37], [8.126, 6.6, 21.832], [8.989, 5.527, 23.357], [5.506, 2.374, 22.37], [1.133, 4.188, 18.605], [2.53, 2.534, 22.721], [4.709, 5.814, 21.948], [0.235, 10.69, 20.438], [2.145, 5.44, 23.2], [2.794, 0.416, 23.962], [8.298, 9.431, 21.888], [6.201, 4.296, 22.215], [3.684, 1.178, 16.0], [3.196, 10.025, 21.577], [2.144, 4.519, 20.347], [10.072, 7.187, 23.843], [3.988, 9.354, 23.432], [6.484, 7.319, 18.14], [4.229, 3.014, 16.599], [4.446, 4.074, 24.278], [5.307, 0.435, 23.923], [7.834, 3.714, 23.261], [7.852, 2.507, 18.583], [0.011, 7.598, 20.608], [8.997, 5.885, 20.066], [2.851, 9.263, 18.814], [9.2, 2.219, 23.14], [8.32, 10.613, 19.157], [0.021, 0.77, 23.75], [5.061, 4.042, 20.314], [6.495, 4.047, 18.855], [6.643, 0.534, 22.297], [1.476, 7.689, 19.136], [0.05, 6.124, 18.553], [2.692, 7.768, 23.658], [1.502, 0.638, 22.229], [2.558, 3.679, 17.226], [1.109, 7.245, 22.451], [5.614, 9.188, 22.03], [0.189, 2.302, 21.664], [-0.173, 5.471, 21.783], [0.651, 9.214, 22.566], [9.788, 1.325, 17.452], [6.528, 5.24, 15.306], [3.456, 8.85, 15.214], [6.197, 4.347, 11.439], [2.077, 0.514, 13.968], [5.285, 2.376, 18.155], [8.36, 5.592, 15.204], [8.867, 9.842, 16.335], [5.176, 7.424, 19.794], [9.966, 4.055, 16.894], [8.738, 2.627, 16.534], [4.49, 4.592, 15.448], [5.793, 9.333, 18.203], [3.166, 6.491, 15.982], [3.79, 10.474, 14.486], [5.203, 5.509, 18.214], [2.581, 7.255, 20.804], [9.164, 2.042, 14.885], [6.197, 4.954, 13.545], [1.085, 2.205, 18.947], [7.456, 0.66, 16.581], [5.998, 6.524, 11.22], [1.484, 0.366, 17.597], [8.239, 9.682, 14.477], [10.4, 0.438, 13.452]]}, "run_times": ["melt and quench of 2 cells with the learned potential PET-MAD, 64 runs (168 atoms): 2,417 to 5,120 s each on 4 vCPUs (AMD EPYC, Intel Xeon).", "r²SCAN relaxation, 127 runs (168 atoms): 125 to 1,059 s each on 16 vCPUs (AMD EPYC, Intel Xeon).", "HSE06 single point, 4 runs (168 atoms): 414 to 1,059 s each on 16 vCPUs (AMD EPYC, Intel Xeon)."]}